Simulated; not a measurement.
{"formula": "Pd4ZnAl3", "space_group": "R-3m", "property": "Bader charges", "method": {"name": "r²SCAN, with Bader's analysis of the density", "program": "our DFT code", "known_error": "In our tests on over 100 crystals, our DFT code's and VASP's mean charges of an element differed by 0.01 e in the median, and by about 0.3 e at most, in perchlorates, where our DFT code's match a calculation with all the electrons."}, "notes": ["Sites are numbered by element in the order of the structure's list, and are given only where an element's atoms differ by 0.05 e or more.", "A Bader charge is not an oxidation state: in a salt it's usually smaller, and in an alloy it also counts how the atoms share the space.", "Our own script averages the atoms' charges, and gives any maximum of the density on a bond between two like atoms of a non-metal or metalloid to those atoms.", "Electrons between the atoms, as in an electride, count as an atom's unless the density has a maximum there."], "values": {"mean_charges_e": {"Pd": -1.48, "Zn": 0.44, "Al": 1.82}, "charges_of_unlike_sites_e": {"Pd1": -1.59, "Pd2": -1.36, "Al1": 1.86, "Al2": 1.81}, "mean_basin_volumes_Å3": {"Pd": 20.5, "Zn": 11.3, "Al": 6.6}}, "structure": {"cell": {"a": 4.308, "c": 21.115}, "sites": [["Pd", "6c", 0, 0, 0.1266], ["Pd", "6c", 0, 0, 0.3766], ["Zn", "3a", 0, 0, 0], ["Al", "3b", 0, 0, 0.5], ["Al", "6c", 0, 0, 0.251]], "relaxed_in": "r²SCAN", "starting_structure": "a calculated one from the Alexandria database"}, "ground_state": {"method": "r²SCAN", "program": "our DFT code", "energy_above_hull_meV_per_atom": 21, "magnetic_order": "none"}, "run_times": {"this_property": ["Our DFT code, r²SCAN single point with Bader charges (8 atoms, 864 k-points): 28 s on 4 vCPUs (AMD EPYC)."]}}